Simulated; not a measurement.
{"formula": "KNa4GeAs3", "space_group": "Pnma", "property": "band gap under pressure", "method": {"name": "r²SCAN+rVV10, from cells of slightly less and more volume with the shape and atoms relaxed, at 0 K", "program": "dft", "known_error": "In our tests of r²SCAN on nine mostly stiff crystals without moments, the gap's dE/d ln V was on average 1.0 eV from the measured one and its dE/dP 7 meV per GPa, though a soft crystal's error per GPa can be many times that."}, "caution": "Some of these results are doubtful; see the notes after them.", "values": {"gap_slope_with_pressure_meV_per_GPa": -41.5, "gap_slope_with_log_volume_eV": 1.13, "least_direct_gap_slope_with_log_volume_eV": 0.33, "hydrostatic_bulk_modulus_GPa": 27.2}, "structure": {"cell": {"a": 15.077, "b": 4.715, "c": 13.05}, "sites": [["K", "4c", 0.0164, 0.25, 0.1281], ["Na", "4c", 0.0631, 0.25, 0.4273], ["Na", "4c", 0.0796, 0.25, 0.69], ["Na", "4c", 0.2576, 0.25, 0.2641], ["Na", "4c", 0.2867, 0.25, 0.559], ["Ge", "4c", 0.2941, 0.25, 0.9152], ["As", "4c", 0.14, 0.25, 0.908], ["As", "4c", 0.3658, 0.25, 0.075], ["As", "4c", 0.3824, 0.25, 0.7674]], "relaxed_in": "r²SCAN+rVV10", "starting_structure": "a measured one from the Crystallography Open Database"}, "ground_state": {"method": "r²SCAN+rVV10", "program": "dft", "energy_above_hull_meV_per_atom": 0, "band_gap_eV": 0.8, "magnetic_order": "none"}, "notes_on_the_results": {"notes": ["With 2% less and more volume (steps of 0.02 in ln V), and the shape and atoms relaxed, the pressure changes by +0.57 and −0.52 GPa, which is a bulk modulus of 27.2 GPa. Each 1% of volume changes a by 0.28%, b by 0.41% and c by 0.31%.", "The r²SCAN+rVV10 gap changes by −23 meV when squeezed and by +22 meV when stretched, so dE/d ln V is 1.13 eV and dE/dP is −41.5 meV per GPa.", "The least direct gap changes by −7 meV when squeezed and by +7 meV when stretched, so its dE/d ln V is 0.33 eV and its dE/dP is −12.1 meV per GPa.", "A slope of under 1 eV in the volume is within the method's error, so even its sign is unsure.", "The remaining notes are on the crystal's structure and ground state.", "At its size, the gap in r²SCAN+rVV10 is typically 20 to 40% too narrow, by our tests, and can be under half the real one."]}, "run_times": {"this_property": ["r²SCAN+rVV10 relaxation in a fixed cell, 6 runs (36 atoms, 60 k-points): from 26 s (3 steps) to 2.0 min (4 steps) on 16 vCPUs, summing to 8.4 min.", "r²SCAN+rVV10 single point with band energies, 3 runs (36 atoms): from 13 s (24 k-points, bands at 17 k-points) to 71 s (32 k-points, bands at 17 k-points) on 16 vCPUs, summing to 2.3 min.", "Together these used 2.8 vCPU-hours."]}}